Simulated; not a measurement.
{"formula": "ScVO4", "space_group": "I4_1/amd", "property": "electric field gradients and quadrupole couplings", "method": {"name": "r²SCAN", "program": "dft", "known_error": "In our tests on 74 crystals, 83 quadrupole couplings of various elements lay typically 10% from the measured ones, and within 25% four times in five, though small ones can be far off."}, "notes": ["The gradients are for atoms at rest. Vzz is the tensor's principal value of largest size. A coupling is the size of eQVzz/h, for the isotope's tabulated quadrupole moment Q (Stone, IAEA, INDC(NDS)-0833, 2021).", "The remaining notes are on the crystal's structure and ground state.", "In our tests on thirteen oxides of pentavalent V, the gap in r²SCAN was from 13% narrower than the measured one to 30% wider, and more often wider."], "values": {"sites": {"Sc": {"Vzz_1e21_V_per_m2": 4.46, "asymmetry": 0.0, "isotope": "45Sc", "quadrupole_coupling_size_MHz": 23.7, "highest_NQR_line_MHz": 5.08}, "V": {"Vzz_1e21_V_per_m2": -3.26, "asymmetry": 0.0, "Vzz_axis": "along c", "isotope": "51V", "quadrupole_coupling_size_MHz": 4.1, "highest_NQR_line_MHz": 0.878}, "O": {"Vzz_1e21_V_per_m2": -2.36, "asymmetry": 0.69, "isotope": "17O", "quadrupole_coupling_size_MHz": 1.46, "highest_NQR_line_MHz": 0.407}}}, "structure": {"origin_choice": 2, "cell": {"a": 6.78, "c": 6.118}, "sites": [["Sc", "4a", 0, 0.75, 0.125], ["V", "4b", 0, 0.25, 0.375], ["O", "16h", 0, 0.0571, 0.197]], "relaxed_in": "r²SCAN", "starting_structure": "a measured one from the Crystallography Open Database"}, "ground_state": {"method": "r²SCAN", "program": "dft", "energy_above_hull_meV_per_atom": 0, "magnetic_order": "none"}, "notes_on_the_results": {"notes": ["By Löwdin's projections, V's d orbitals hold 3.28 electrons, and dxy + dx²−y² − (dxz + dyz)/2 − dz² is +0.02, with z along the axis of Vzz. These counts move charge from anions to cations, so they compare only between sites with like neighbours, and to about 0.03 electron. A positive imbalance makes Vzz more positive, but uneven p orbitals, which aren't counted, often outweigh it."]}, "run_times": {"this_property": ["r²SCAN single point with electric field gradients (12 atoms, 256 k-points): 5 s on 4 vCPUs (AMD EPYC).", "r²SCAN single point (12 atoms, 256 k-points): 6 s on 4 vCPUs (AMD EPYC).", "Together these used 44 vCPU-seconds."]}}